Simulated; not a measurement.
{"material": "Y on Cd₂SeTe(110)", "family": "semiconductors under one contact", "design": {"semiconductor": "Cd2SeTe", "face": "(110)", "contact": "Y"}, "name": "Y on Cd₂SeTe(110)", "semiconductor": "Cd2SeTe", "semiconductor_face": "(110)", "contact": "Y", "contact_structure": "hcp", "contact_space_group": "P6_3/mmc", "spin": "none, so any magnetic order is left out", "terminating_element": null, "segregated_element": null, "method": "Periodic cells of alternating semiconductor and contact, each with two interfaces and its own orientation of the contact, which takes the strain. The learned potential PET-MAD chose each cell's endings and arrangement. Our DFT code then relaxed all but the semiconductor's middle in r²SCAN (PAW, 480 eV). A barrier joins r²SCAN's Fermi level to the bulk's HSE06 band edges through the electrostatic potential in that middle, with spin–orbit coupling in the valence edge. It and the interface energy are means of the cell's two interfaces. The interface energy is against the bulk semiconductor and the strained contact, whose strain energy is the learned potential's, at the chemical potentials given, which are in the middle of any range that is left free, and against the pure element for any added atoms. That with no reservoir has each cell at the potentials that favour it least, of those that the two crystals allow with the difference between the two mixed elements held as given. A relaxation has settled once its forces are under 0.12 eV/Å and the next step promises under 0.03 eV, or once they are under 0.35 eV/Å and two steps have gained under 0.03 eV.", "check_against_measurements": {"summary": "The calculated electron barriers were compared with 84 published values, for cleanly laid metals and a few silicides on 16 semiconductors, and their difference between two semiconductors under one contact was 0.42 eV off (root mean square), or 0.38 eV without two partly finished cases. Diamond, SiC, GaN and ZnO were then set aside, as their barriers had been 0.6 to 1.2 eV off in separate checks of changing the contact, and on the other eleven it was 0.30 eV off, against 0.58 eV for predicting none, with barriers that were 0.16 eV too low on average, and nearly 0.4 eV on ZnS, ZnTe and CdTe. The difference between two contacts on one III–V crystal was worse than predicting none, and so was that between two nitrides or other such compounds on Si or Ge. On Ge, counting a later comparison, six of the seven contacts that were calculated under 0.35 eV measure 0.49 to 0.60. The ordered alloys, InAs, GaSb, AlSb, AlP, BP, BAs, BeTe, CdSe, the polar faces of CdS, compound contacts on any of these but Si and Ge, hole barriers, interface energies and the effect of changing the face are unchecked.", "properties": {"electron barrier": {"bar": "missed, with an error in a change of 0.42 eV, against a bar of 0.40 and 1.50 for predicting no change, once two partly finished cases are counted", "least_change_taken_as_resolved": "0.45 eV"}}, "failed": {"a barrier's change between two contacts on one III–V crystal": "an error in a change of 0.22 eV, against a bar of 0.40 and 0.17 for predicting no change", "a barrier's change between two nitrides or other such compounds on Si or Ge": "an error in a change of 0.36 eV, against a bar of 0.40 and 0.26 for predicting no change"}}, "notes": ["every interface is clean and at 0 K; the search lets the outer 3 to 4 Å of each crystal mix, which for a reactive metal can take up most or all of the contact, as that may be only 11 Å thick", "the search is short and can miss the lowest arrangement, and the barriers have no image lowering or band bending", "the k-mesh is shifted to leave out the zone's centre, so states at a band's very edge aren't sampled; a negative barrier means that the Fermi level lies in the band, and its size is rough", "VASP supplied the band edges' small steps from the k-mesh to the true extrema, and the spin–orbit shift", "the two mixed elements' chemical potentials differ as the energies of formation of CdSe and CdTe do, or as nearly as the contact allows", "Cd₂SeTe is an ordered crystal, which stands for the alloy with equal parts", "a parent compound's calculated gap is 0.2 to 0.4 eV too narrow, so this crystal's is probably narrower than the real alloy's"], "caution": "Some of these results are doubtful; see the notes after them.", "electron_barrier_eV": -0.4, "hole_barrier_eV": 1.49, "hse06_band_gap_eV": 1.1, "interface_energy_J_per_m2": -2.26, "interface_energy_with_no_reservoir_J_per_m2": -2.08, "values_are": "means over the cells", "cells_without_a_result": 0, "barrier_standard_error_eV": 0.09, "barrier_standard_error_is": "from the difference between a cell's two interfaces", "chemical_potentials_against_the_elements_eV": {"Cd": -0.55, "Se": -0.95, "Te": -0.55, "Y": 0.0}, "cells": [{"contact_face": "(10-11)", "contact_strains_percent": [-2.2, -3.1], "area_angstrom2": 113.9, "formula": "Cd46Se26Te26Y48", "electron_barrier_eV": -0.41, "hole_barrier_eV": 1.51, "interface_energy_J_per_m2": -2.52, "rough_electron_barriers_at_the_semiconductors_upper_and_lower_faces_from_the_field_in_its_middle_eV": [-0.28, -0.55], "depth_of_the_deepest_atom_whose_bonding_differs_from_the_bulks_angstrom": 4.6, "k_mesh": [4, 4, 1], "largest_force_eV_per_angstrom": 0.079, "relaxation_settled": true, "thickest_mixed_layer_angstrom": 8.1, "contact_atoms": 48, "contact_atoms_over_3.6_angstrom_from_the_semiconductors": 7, "structure_from_the_learned_potential": {"lattice_angstrom": [[9.002, 6.324, 0.0], [-9.002, 6.324, 0.0], [-0.309, 1.725, 39.882]], "species": ["Y", "Y", "Te", "Y", "Y", "Y", "Y", "Cd", "Y", "Y", "Te", "Y", "Cd", "Y", "Y", "Se", "Y", "Cd", "Y", "Te", "Cd", "Y", "Y", "Y", "Te", "Te", "Cd", "Cd", "Se", "Y", "Se", "Y", "Y", "Se", "Y", "Se", "Te", "Cd", "Te", "Te", "Te", "Cd", "Cd", "Cd", "Se", "Cd", "Se", "Cd", "Se", "Cd", "Se", "Cd", "Cd", "Te", "Cd", "Te", "Cd", "Te", "Cd", "Te", "Se", "Cd", "Se", "Cd", "Se", "Cd", "Se", "Cd", "Cd", "Te", "Cd", "Te", "Cd", "Te", "Cd", "Te", "Se", "Cd", "Se", "Cd", "Se", "Cd", "Se", "Cd", "Cd", "Te", "Cd", "Te", "Cd", "Te", "Cd", "Te", "Se", "Cd", "Se", "Cd", "Se", "Cd", "Se", "Cd", "Cd", "Cd", "Cd", "Te", "Y", "Te", "Te", "Te", "Y", "Y", "Se", "Se", "Y", "Se", "Y", "Y", "Cd", "Se", "Y", "Se", "Te", "Cd", "Y", "Y", "Y", "Cd", "Y", "Y", "Cd", "Y", "Y", "Y", "Cd", "Y", "Y", "Y", "Y", "Y", "Y", "Y", "Y", "Y", "Y", "Y", "Y", "Y"], "cartesian_positions_angstrom": [[5.656, 4.443, -23.982], [1.579, 6.057, -21.393], [-3.4, 3.837, -23.969], [-1.633, 5.652, -19.664], [0.866, 11.383, -18.732], [-2.227, 10.23, -18.031], [3.014, 5.006, -18.104], [0.278, 6.014, -16.901], [-4.789, 4.564, -17.825], [-0.984, 3.261, -16.739], [5.348, 6.437, -16.819], [-6.687, 7.922, -16.651], [3.359, 8.166, -19.261], [-2.644, 7.041, -16.45], [-0.862, -0.304, -15.505], [-7.095, 5.119, -16.073], [0.59, 8.926, -15.653], [1.846, 4.358, -15.188], [5.096, 3.71, -15.044], [-3.278, 4.272, -15.053], [0.069, 2.209, -13.938], [-2.982, 2.309, -12.579], [-0.704, 5.251, -13.574], [-5.612, 5.681, -13.748], [-1.712, 8.156, -13.654], [2.92, 8.386, -13.626], [0.575, 12.346, -12.582], [3.024, 2.463, -13.171], [6.023, 5.763, -13.222], [3.171, 5.573, -12.429], [-4.35, 4.707, -11.34], [-2.895, 9.878, -11.371], [2.115, 9.86, -11.154], [0.652, 5.506, -11.167], [0.523, 2.793, -10.943], [-0.415, 10.722, -10.508], [-2.072, 1.956, -9.528], [4.427, 5.483, -9.446], [2.648, 7.954, -8.918], [-2.295, 7.92, -9.093], [2.326, 1.441, -9.0], [-4.356, 6.046, -8.938], [0.172, 6.612, -8.673], [-0.123, 0.02, -8.677], [-4.437, 4.686, -6.71], [2.271, 9.645, -6.678], [-0.053, 11.005, -6.665], [-2.353, 9.55, -6.759], [0.047, 4.737, -6.781], [-2.198, 3.204, -6.828], [4.496, 4.79, -6.778], [2.315, 3.267, -6.736], [-4.501, 6.213, -4.5], [2.25, 7.905, -4.5], [0.0, 12.537, -4.5], [-2.25, 7.905, -4.5], [0.0, 6.213, -4.5], [6.751, 7.905, -4.5], [4.501, 6.213, -4.5], [-6.751, 7.905, -4.5], [-4.501, 4.744, -2.25], [2.25, 9.598, -2.25], [0.0, 11.068, -2.25], [-2.25, 9.598, -2.25], [0.0, 4.744, -2.25], [-2.25, 3.273, -2.25], [4.501, 4.744, -2.25], [2.25, 3.273, -2.25], [-4.501, 6.213, 0.0], [2.25, 7.905, 0.0], [0.0, 12.537, 0.0], [-2.25, 7.905, 0.0], [0.0, 6.213, 0.0], [6.751, 7.905, 0.0], [4.501, 6.213, 0.0], [-6.751, 7.905, 0.0], [-4.501, 4.744, 2.25], [2.25, 9.598, 2.25], [0.0, 11.068, 2.25], [-2.25, 9.598, 2.25], [0.0, 4.744, 2.25], [-2.25, 3.273, 2.25], [4.501, 4.744, 2.25], [2.25, 3.273, 2.25], [-4.501, 6.213, 4.5], [2.25, 7.905, 4.5], [0.0, 12.537, 4.5], [-2.25, 7.905, 4.5], [0.0, 6.213, 4.5], [6.751, 7.905, 4.5], [4.501, 6.213, 4.5], [-6.751, 7.905, 4.5], [-4.354, 4.647, 6.621], [2.326, 9.6, 6.829], [-0.141, 11.064, 6.806], [-2.326, 9.432, 6.662], [0.069, 5.024, 6.91], [-2.043, 3.234, 6.867], [4.59, 4.803, 6.839], [2.229, 3.341, 6.733], [-0.423, 1.025, 7.723], [-4.732, 5.975, 9.006], [2.996, 5.94, 8.937], [5.33, 7.84, 9.489], [6.704, 5.082, 9.07], [-2.427, 8.234, 9.224], [1.981, 2.061, 9.401], [1.785, 9.544, 9.701], [-4.136, 3.886, 11.219], [0.103, 6.679, 9.261], [-1.015, 11.803, 11.597], [-0.998, 4.697, 10.975], [-7.06, 5.885, 11.251], [4.522, 4.42, 10.757], [1.93, 4.258, 11.771], [-0.846, 1.886, 10.605], [2.315, 7.395, 11.62], [-4.164, 6.623, 12.276], [-3.038, 9.223, 12.53], [0.922, 1.813, 12.946], [-0.238, 8.422, 13.179], [3.828, 8.785, 13.665], [-1.649, 5.798, 13.536], [5.372, 6.549, 12.424], [-0.532, 12.53, 14.472], [1.853, 10.545, 14.432], [-5.863, 7.086, 14.463], [1.829, 6.667, 14.796], [3.875, 3.908, 14.626], [0.955, 3.282, 15.456], [-2.613, 2.837, 15.114], [-0.68, 9.211, 16.107], [3.313, 8.931, 16.523], [2.136, 14.49, 18.545], [7.96, 7.875, 17.803], [-3.909, 8.339, 17.165], [-0.884, 5.539, 17.151], [3.015, 4.928, 17.921], [0.524, 4.543, 20.106], [-3.856, 4.854, 18.877], [-2.165, 11.041, 18.656], [0.097, 9.822, 20.839], [1.469, 11.368, 17.701], [-4.74, 9.623, 20.654], [-1.971, 2.625, 20.902], [4.659, 7.631, 19.004]]}, "structure_relaxed_in_r2scan": {"lattice_angstrom": [[9.002, 6.324, 0.0], [-9.002, 6.324, 0.0], [0.023, 2.317, 39.919]], "species": ["Y", "Y", "Te", "Y", "Y", "Y", "Y", "Cd", "Y", "Y", "Te", "Y", "Cd", "Y", "Y", "Se", "Y", "Cd", "Y", "Te", "Cd", "Y", "Y", "Y", "Te", "Te", "Cd", "Cd", "Se", "Y", "Se", "Y", "Y", "Se", "Y", "Se", "Te", "Cd", "Te", "Te", "Te", "Cd", "Cd", "Cd", "Se", "Cd", "Se", "Cd", "Se", "Cd", "Se", "Cd", "Cd", "Te", "Cd", "Te", "Cd", "Te", "Cd", "Te", "Se", "Cd", "Se", "Cd", "Se", "Cd", "Se", "Cd", "Cd", "Te", "Cd", "Te", "Cd", "Te", "Cd", "Te", "Se", "Cd", "Se", "Cd", "Se", "Cd", "Se", "Cd", "Cd", "Te", "Cd", "Te", "Cd", "Te", "Cd", "Te", "Se", "Cd", "Se", "Cd", "Se", "Cd", "Se", "Cd", "Cd", "Cd", "Cd", "Te", "Y", "Te", "Te", "Te", "Y", "Y", "Se", "Se", "Y", "Se", "Y", "Y", "Cd", "Se", "Y", "Se", "Te", "Cd", "Y", "Y", "Y", "Cd", "Y", "Y", "Cd", "Y", "Y", "Y", "Cd", "Y", "Y", "Y", "Y", "Y", "Y", "Y", "Y", "Y", "Y", "Y", "Y", "Y"], "cartesian_positions_angstrom": [[5.354, 3.798, -23.92], [1.23, 5.626, -21.097], [-3.0, 3.909, -23.925], [-2.085, 5.328, -19.898], [0.502, 11.587, -18.361], [-2.354, 10.229, -18.123], [2.951, 4.511, -18.083], [0.568, 6.283, -16.956], [-5.018, 4.418, -17.726], [-0.623, 3.48, -16.88], [5.112, 6.292, -16.797], [-6.587, 7.828, -16.302], [3.206, 7.771, -18.957], [-2.546, 6.963, -16.73], [-1.137, -0.101, -15.442], [-7.237, 5.16, -15.673], [0.217, 9.087, -15.634], [1.893, 4.408, -15.081], [5.064, 3.655, -15.023], [-3.08, 4.114, -15.242], [-0.056, 2.323, -13.859], [-3.046, 2.36, -12.623], [-0.639, 5.3, -13.578], [-4.86, 5.989, -13.72], [-2.102, 7.918, -13.634], [2.786, 8.396, -13.614], [1.274, 12.751, -12.702], [2.953, 2.56, -13.094], [5.875, 5.838, -13.221], [3.073, 5.643, -12.348], [-4.075, 4.7, -11.263], [-2.885, 9.966, -11.424], [2.269, 10.077, -11.247], [0.541, 5.46, -11.052], [0.447, 2.75, -10.869], [-0.325, 10.877, -10.911], [-2.144, 1.79, -9.45], [4.437, 5.539, -9.414], [2.615, 8.003, -9.026], [-2.296, 8.016, -9.089], [2.293, 1.343, -8.944], [-4.302, 6.085, -8.914], [0.155, 6.674, -8.664], [-0.169, -0.143, -8.76], [-4.402, 4.678, -6.689], [2.305, 9.618, -6.732], [-0.044, 10.964, -6.646], [-2.376, 9.581, -6.737], [0.043, 4.764, -6.782], [-2.172, 3.173, -6.888], [4.473, 4.795, -6.761], [2.298, 3.248, -6.775], [-4.501, 6.213, -4.5], [2.25, 7.905, -4.5], [0.0, 12.537, -4.5], [-2.25, 7.905, -4.5], [0.0, 6.213, -4.5], [6.751, 7.905, -4.5], [4.501, 6.213, -4.5], [-6.751, 7.905, -4.5], [-4.501, 4.744, -2.25], [2.25, 9.598, -2.25], [0.0, 11.068, -2.25], [-2.25, 9.598, -2.25], [0.0, 4.744, -2.25], [-2.25, 3.273, -2.25], [4.501, 4.744, -2.25], [2.25, 3.273, -2.25], [-4.501, 6.213, 0.0], [2.25, 7.905, 0.0], [0.0, 12.537, 0.0], [-2.25, 7.905, 0.0], [0.0, 6.213, 0.0], [6.751, 7.905, 0.0], [4.501, 6.213, 0.0], [-6.751, 7.905, 0.0], [-4.501, 4.744, 2.25], [2.25, 9.598, 2.25], [0.0, 11.068, 2.25], [-2.25, 9.598, 2.25], [0.0, 4.744, 2.25], [-2.25, 3.273, 2.25], [4.501, 4.744, 2.25], [2.25, 3.273, 2.25], [-4.501, 6.213, 4.5], [2.25, 7.905, 4.5], [0.0, 12.537, 4.5], [-2.25, 7.905, 4.5], [0.0, 6.213, 4.5], [6.751, 7.905, 4.5], [4.501, 6.213, 4.5], [-6.751, 7.905, 4.5], [-4.261, 4.609, 6.591], [2.418, 9.667, 6.794], [-0.061, 11.007, 6.672], [-2.292, 9.459, 6.664], [0.12, 5.07, 6.893], [-1.682, 2.901, 7.078], [4.616, 4.792, 6.783], [2.239, 3.384, 6.729], [-0.121, 0.768, 8.101], [-4.808, 5.987, 8.878], [3.084, 5.956, 8.864], [5.441, 7.789, 9.625], [6.93, 5.04, 9.23], [-2.41, 8.194, 9.21], [2.185, 2.159, 9.375], [1.736, 9.461, 9.683], [-4.373, 3.89, 11.138], [0.183, 6.696, 9.252], [-1.087, 11.668, 11.863], [-0.794, 4.605, 10.843], [-7.21, 5.904, 11.053], [4.624, 4.451, 10.78], [2.043, 4.203, 11.759], [-0.784, 1.811, 10.775], [2.439, 7.444, 11.703], [-4.046, 6.517, 12.249], [-2.96, 9.089, 12.414], [1.181, 1.66, 12.986], [-0.278, 8.095, 13.212], [4.024, 9.025, 13.792], [-1.592, 5.356, 13.438], [5.29, 6.53, 12.573], [-0.56, 12.628, 14.548], [1.563, 10.308, 14.3], [-5.682, 6.478, 14.546], [1.961, 6.57, 14.787], [3.958, 3.972, 14.442], [1.174, 3.091, 15.551], [-2.801, 2.999, 15.819], [-0.935, 8.851, 16.164], [3.109, 8.945, 16.538], [2.331, 14.203, 18.816], [8.059, 7.877, 18.229], [-4.292, 8.796, 17.015], [-0.695, 5.196, 17.631], [2.886, 5.066, 18.003], [0.955, 4.367, 20.408], [-4.448, 5.17, 18.559], [-2.248, 11.033, 18.577], [0.252, 10.581, 20.769], [1.24, 11.335, 17.333], [-4.69, 9.931, 20.711], [-2.332, 3.698, 20.838], [4.743, 7.871, 18.965]]}}, {"contact_face": "(10-10)", "contact_strains_percent": [5.4, -3.5], "area_angstrom2": 85.4, "formula": "Cd32Se20Te15Y34", "electron_barrier_eV": -0.35, "hole_barrier_eV": 1.44, "interface_energy_J_per_m2": -2.24, "rough_electron_barriers_at_the_semiconductors_upper_and_lower_faces_from_the_field_in_its_middle_eV": [-0.29, -0.4], "k_mesh": [4, 2, 1], "largest_force_eV_per_angstrom": 0.068, "relaxation_settled": true, "thickest_mixed_layer_angstrom": 2.2, "contact_atoms": 34, "contact_atoms_over_3.6_angstrom_from_the_semiconductors": 8, "structure_from_the_learned_potential": {"lattice_angstrom": [[4.501, 6.324, 0.0], [-9.002, 6.324, 0.0], [-3.179, 0.959, 36.258]], "species": ["Y", "Y", "Y", "Y", "Y", "Y", "Y", "Y", "Se", "Se", "Se", "Cd", "Se", "Y", "Cd", "Y", "Y", "Y", "Y", "Te", "Te", "Cd", "Cd", "Cd", "Te", "Se", "Cd", "Se", "Cd", "Se", "Cd", "Cd", "Te", "Cd", "Te", "Cd", "Te", "Se", "Cd", "Se", "Cd", "Se", "Cd", "Cd", "Te", "Cd", "Te", "Cd", "Te", "Se", "Cd", "Se", "Cd", "Se", "Cd", "Cd", "Te", "Cd", "Te", "Cd", "Te", "Se", "Cd", "Se", "Cd", "Se", "Cd", "Cd", "Cd", "Te", "Te", "Cd", "Te", "Cd", "Y", "Y", "Y", "Y", "Y", "Cd", "Se", "Se", "Se", "Cd", "Se", "Y", "Y", "Y", "Y", "Y", "Y", "Y", "Y", "Y", "Y", "Y", "Y", "Y", "Y", "Y", "Y"], "cartesian_positions_angstrom": [[1.172, 2.308, -15.493], [3.482, 5.459, -15.376], [-3.289, 5.461, -15.321], [-1.081, 8.625, -15.31], [-6.622, 5.617, -14.658], [-4.557, 8.52, -14.625], [0.083, 5.367, -14.463], [-2.095, 2.351, -14.434], [2.307, 3.84, -13.204], [0.063, 0.788, -13.157], [0.281, 7.68, -12.906], [-2.638, 9.748, -12.842], [-4.937, 6.589, -12.471], [-2.136, 6.878, -11.744], [-0.916, 3.964, -11.674], [-4.213, 3.809, -11.612], [2.262, 6.263, -11.544], [-7.365, 5.904, -11.049], [-5.105, 9.162, -10.98], [-2.19, 9.366, -9.74], [-2.315, 2.258, -9.562], [-0.12, 5.642, -9.341], [3.761, 5.419, -9.031], [-3.653, 5.882, -9.083], [-6.816, 7.861, -8.958], [-4.428, 4.759, -6.72], [-2.181, 9.634, -6.741], [-4.544, 10.959, -6.614], [2.134, 3.277, -6.665], [-0.048, 4.766, -6.769], [-2.241, 3.19, -6.787], [-4.501, 6.213, -4.5], [-2.25, 7.905, -4.5], [-4.501, 12.537, -4.5], [-6.751, 7.905, -4.5], [0.0, 6.213, -4.5], [2.25, 7.905, -4.5], [-4.501, 4.744, -2.25], [-2.25, 9.598, -2.25], [-4.501, 11.068, -2.25], [2.25, 3.273, -2.25], [0.0, 4.744, -2.25], [-2.25, 3.273, -2.25], [-4.501, 6.213, 0.0], [-2.25, 7.905, 0.0], [-4.501, 12.537, 0.0], [-6.751, 7.905, 0.0], [0.0, 6.213, 0.0], [2.25, 7.905, 0.0], [-4.501, 4.744, 2.25], [-2.25, 9.598, 2.25], [-4.501, 11.068, 2.25], [2.25, 3.273, 2.25], [0.0, 4.744, 2.25], [-2.25, 3.273, 2.25], [-4.501, 6.213, 4.5], [-2.25, 7.905, 4.5], [-4.501, 12.537, 4.5], [-6.751, 7.905, 4.5], [0.0, 6.213, 4.5], [2.25, 7.905, 4.5], [-4.486, 4.629, 6.607], [-2.3, 9.601, 6.68], [-4.495, 11.097, 6.722], [2.265, 3.294, 6.714], [0.005, 4.737, 6.776], [-2.194, 3.218, 6.76], [-5.169, 5.581, 8.992], [-4.244, 11.818, 9.334], [-2.1, 1.966, 9.34], [-2.267, 8.45, 9.347], [0.09, 5.054, 9.452], [-6.575, 8.894, 9.529], [-2.965, 4.476, 10.694], [0.028, 7.726, 11.207], [-4.365, 7.45, 11.382], [-2.117, 10.639, 11.495], [0.213, 1.596, 11.535], [2.516, 4.76, 11.809], [-0.593, 4.708, 12.272], [2.253, 7.357, 12.954], [-6.361, 8.606, 13.084], [-4.004, 11.839, 13.11], [-4.13, 4.856, 13.194], [-2.055, 8.213, 13.266], [-1.96, 3.255, 14.653], [-4.197, 9.524, 14.662], [0.217, 6.479, 14.687], [-6.39, 6.39, 14.804], [3.606, 6.394, 15.508], [1.373, 3.3, 15.514], [-0.836, 9.601, 15.686], [-3.075, 6.432, 15.689], [-3.133, 11.135, 17.817], [1.398, 7.996, 17.724], [-5.331, 8.032, 17.804], [-0.856, 4.853, 17.764], [2.498, 4.842, 18.664], [-1.949, 8.001, 18.778], [0.284, 1.678, 18.617], [-4.254, 4.856, 18.744]]}, "structure_relaxed_in_r2scan": {"lattice_angstrom": [[4.501, 6.324, 0.0], [-9.002, 6.324, 0.0], [-3.16, 0.98, 36.202]], "species": ["Y", "Y", "Y", "Y", "Y", "Y", "Y", "Y", "Se", "Se", "Se", "Cd", "Se", "Y", "Cd", "Y", "Y", "Y", "Y", "Te", "Te", "Cd", "Cd", "Cd", "Te", "Se", "Cd", "Se", "Cd", "Se", "Cd", "Cd", "Te", "Cd", "Te", "Cd", "Te", "Se", "Cd", "Se", "Cd", "Se", "Cd", "Cd", "Te", "Cd", "Te", "Cd", "Te", "Se", "Cd", "Se", "Cd", "Se", "Cd", "Cd", "Te", "Cd", "Te", "Cd", "Te", "Se", "Cd", "Se", "Cd", "Se", "Cd", "Cd", "Cd", "Te", "Te", "Cd", "Te", "Cd", "Y", "Y", "Y", "Y", "Y", "Cd", "Se", "Se", "Se", "Cd", "Se", "Y", "Y", "Y", "Y", "Y", "Y", "Y", "Y", "Y", "Y", "Y", "Y", "Y", "Y", "Y", "Y"], "cartesian_positions_angstrom": [[1.171, 2.336, -15.462], [3.498, 5.455, -15.346], [-3.262, 5.462, -15.324], [-1.088, 8.62, -15.302], [-6.58, 5.607, -14.631], [-4.524, 8.495, -14.592], [0.079, 5.411, -14.541], [-2.136, 2.342, -14.504], [2.295, 3.883, -13.172], [0.096, 0.815, -13.165], [0.266, 7.664, -12.899], [-2.641, 9.768, -12.798], [-4.947, 6.619, -12.42], [-2.164, 6.926, -11.731], [-1.006, 4.025, -11.708], [-4.214, 3.808, -11.607], [2.304, 6.336, -11.604], [-7.36, 5.928, -11.013], [-5.123, 9.185, -10.937], [-2.205, 9.371, -9.723], [-2.244, 2.262, -9.541], [0.409, 5.222, -9.396], [3.556, 5.48, -9.028], [-3.708, 5.863, -9.095], [-6.715, 7.782, -8.84], [-4.433, 4.745, -6.686], [-2.218, 9.676, -6.752], [-4.578, 11.008, -6.639], [2.128, 3.297, -6.666], [-0.068, 4.769, -6.748], [-2.246, 3.21, -6.786], [-4.501, 6.213, -4.5], [-2.25, 7.905, -4.5], [-4.501, 12.537, -4.5], [-6.751, 7.905, -4.5], [0.0, 6.213, -4.5], [2.25, 7.905, -4.5], [-4.501, 4.744, -2.25], [-2.25, 9.598, -2.25], [-4.501, 11.068, -2.25], [2.25, 3.273, -2.25], [0.0, 4.744, -2.25], [-2.25, 3.273, -2.25], [-4.501, 6.213, 0.0], [-2.25, 7.905, 0.0], [-4.501, 12.537, 0.0], [-6.751, 7.905, 0.0], [0.0, 6.213, 0.0], [2.25, 7.905, 0.0], [-4.501, 4.744, 2.25], [-2.25, 9.598, 2.25], [-4.501, 11.068, 2.25], [2.25, 3.273, 2.25], [0.0, 4.744, 2.25], [-2.25, 3.273, 2.25], [-4.501, 6.213, 4.5], [-2.25, 7.905, 4.5], [-4.501, 12.537, 4.5], [-6.751, 7.905, 4.5], [0.0, 6.213, 4.5], [2.25, 7.905, 4.5], [-4.455, 4.617, 6.591], [-2.268, 9.598, 6.711], [-4.482, 11.077, 6.681], [2.24, 3.325, 6.732], [-0.034, 4.737, 6.759], [-2.188, 3.151, 6.842], [-5.156, 5.677, 8.931], [-4.096, 11.941, 9.233], [-2.113, 1.67, 9.325], [-2.244, 8.373, 9.319], [-0.091, 5.093, 9.471], [-6.608, 8.988, 9.538], [-2.958, 4.315, 10.626], [-0.01, 7.799, 11.336], [-4.392, 7.487, 11.389], [-2.096, 10.706, 11.409], [0.219, 1.671, 11.598], [2.508, 4.862, 11.788], [-0.646, 4.815, 12.285], [2.273, 7.405, 12.974], [-6.354, 8.703, 13.047], [-4.006, 11.869, 13.042], [-4.11, 4.83, 13.088], [-2.161, 8.358, 13.261], [-1.974, 3.295, 14.65], [-4.258, 9.626, 14.742], [0.289, 6.467, 14.752], [-6.372, 6.443, 14.706], [3.669, 6.469, 15.492], [1.38, 3.304, 15.506], [-0.817, 9.641, 15.623], [-3.057, 6.472, 15.558], [-3.1, 11.21, 17.818], [1.456, 8.015, 17.746], [-5.31, 8.012, 17.792], [-0.858, 4.872, 17.741], [2.506, 4.847, 18.603], [-1.917, 8.028, 18.662], [0.337, 1.723, 18.619], [-4.227, 4.874, 18.65]]}}, {"contact_face": "(0001)", "contact_strains_percent": [-0.9, -2.2], "area_angstrom2": 113.9, "formula": "Cd44Se25Te23Y59", "electron_barrier_eV": -0.44, "hole_barrier_eV": 1.53, "interface_energy_J_per_m2": -2.01, "rough_electron_barriers_at_the_semiconductors_upper_and_lower_faces_from_the_field_in_its_middle_eV": [-0.21, -0.66], "depth_of_the_deepest_atom_whose_bonding_differs_from_the_bulks_angstrom": 4.3, "k_mesh": [4, 2, 1], "largest_force_eV_per_angstrom": 0.091, "relaxation_settled": true, "thickest_mixed_layer_angstrom": 5.9, "contact_atoms": 59, "contact_atoms_over_3.6_angstrom_from_the_semiconductors": 21, "structure_from_the_learned_potential": {"lattice_angstrom": [[0.0, 6.324, 0.0], [-18.003, 0.0, 0.0], [2.012, -1.015, 41.375]], "species": ["Y", "Y", "Y", "Y", "Y", "Y", "Y", "Y", "Y", "Y", "Cd", "Cd", "Cd", "Y", "Te", "Cd", "Y", "Y", "Y", "Se", "Y", "Y", "Y", "Se", "Y", "Y", "Se", "Te", "Se", "Te", "Te", "Te", "Te", "Cd", "Cd", "Cd", "Cd", "Se", "Cd", "Se", "Cd", "Se", "Cd", "Se", "Cd", "Cd", "Te", "Cd", "Te", "Cd", "Te", "Cd", "Te", "Se", "Cd", "Se", "Cd", "Se", "Cd", "Se", "Cd", "Cd", "Te", "Cd", "Te", "Cd", "Te", "Cd", "Te", "Se", "Cd", "Se", "Cd", "Se", "Cd", "Se", "Cd", "Cd", "Te", "Cd", "Te", "Cd", "Te", "Cd", "Te", "Se", "Cd", "Se", "Cd", "Se", "Cd", "Se", "Cd", "Cd", "Cd", "Cd", "Cd", "Te", "Y", "Y", "Te", "Cd", "Cd", "Se", "Te", "Y", "Te", "Se", "Y", "Y", "Y", "Y", "Y", "Y", "Y", "Cd", "Te", "Se", "Cd", "Se", "Se", "Y", "Y", "Y", "Y", "Y", "Y", "Y", "Y", "Y", "Y", "Y", "Y", "Y", "Y", "Y", "Y", "Y", "Y", "Y", "Y", "Y", "Y", "Y", "Y", "Y", "Y", "Y", "Y", "Y", "Y"], "cartesian_positions_angstrom": [[-5.275, 3.946, -16.41], [-12.148, 3.905, -16.781], [-1.248, 4.737, -16.423], [-8.665, 3.969, -16.514], [-10.111, 0.713, -16.544], [-17.183, 1.463, -16.182], [-6.427, 0.731, -16.284], [-13.52, 0.747, -16.26], [-15.767, 4.574, -16.137], [-2.857, 1.62, -15.785], [-13.811, 3.141, -14.346], [-0.488, 3.286, -14.009], [-8.274, 2.002, -14.174], [-3.704, 5.088, -13.966], [-15.467, 0.352, -13.644], [-11.243, 1.726, -13.894], [-7.263, 5.108, -13.415], [-0.44, 0.084, -13.154], [-11.396, 4.838, -13.253], [-2.974, 1.148, -12.768], [-15.977, 3.72, -12.236], [-5.568, 2.022, -12.76], [-13.225, 1.51, -11.548], [-4.873, 4.477, -11.432], [-2.152, 3.395, -11.374], [-9.331, 1.647, -11.41], [-13.405, 4.732, -11.186], [-9.214, 4.78, -11.108], [-17.973, 4.967, -10.759], [-15.622, 1.822, -9.391], [-6.788, 1.628, -9.44], [-11.307, 1.609, -9.045], [-2.325, 1.579, -8.958], [-4.609, 6.117, -9.058], [-13.558, 6.066, -8.827], [-8.96, -0.11, -8.619], [-17.866, 0.204, -8.624], [-13.539, 4.672, -6.676], [-15.772, 3.166, -6.818], [-8.942, 4.592, -6.64], [-11.269, 3.27, -6.72], [-4.56, 4.734, -6.808], [-6.668, 3.077, -6.885], [0.032, 4.718, -6.706], [-2.286, 3.304, -6.708], [-13.502, 6.213, -4.5], [-15.753, 1.58, -4.5], [-9.002, 6.213, -4.5], [-11.252, 1.58, -4.5], [-4.501, 6.213, -4.5], [-6.751, 1.58, -4.5], [0.0, 6.213, -4.5], [-2.25, 1.58, -4.5], [-13.502, 4.744, -2.25], [-15.753, 3.273, -2.25], [-9.002, 4.744, -2.25], [-11.252, 3.273, -2.25], [-4.501, 4.744, -2.25], [-6.751, 3.273, -2.25], [0.0, 4.744, -2.25], [-2.25, 3.273, -2.25], [-13.502, 6.213, 0.0], [-15.753, 1.58, 0.0], [-9.002, 6.213, 0.0], [-11.252, 1.58, 0.0], [-4.501, 6.213, 0.0], [-6.751, 1.58, 0.0], [0.0, 6.213, 0.0], [-2.25, 1.58, 0.0], [-13.502, 4.744, 2.25], [-15.753, 3.273, 2.25], [-9.002, 4.744, 2.25], [-11.252, 3.273, 2.25], [-4.501, 4.744, 2.25], [-6.751, 3.273, 2.25], [0.0, 4.744, 2.25], [-2.25, 3.273, 2.25], [-13.502, 6.213, 4.5], [-15.753, 1.58, 4.5], [-9.002, 6.213, 4.5], [-11.252, 1.58, 4.5], [-4.501, 6.213, 4.5], [-6.751, 1.58, 4.5], [0.0, 6.213, 4.5], [-2.25, 1.58, 4.5], [-13.313, 5.149, 6.942], [-16.416, 2.474, 7.103], [-9.027, 5.068, 6.968], [-11.401, 3.482, 6.402], [-4.579, 4.502, 6.588], [-6.862, 3.156, 6.974], [-0.1, 4.719, 6.787], [-2.319, 2.89, 7.003], [-16.61, 0.775, 9.305], [-7.937, 0.942, 8.379], [-4.408, 6.519, 8.308], [-1.648, 0.806, 8.805], [-11.193, 2.512, 9.207], [-11.293, 5.667, 8.819], [-0.287, 3.946, 9.387], [-6.116, 4.322, 10.716], [-5.969, 1.286, 10.485], [-0.375, -0.044, 11.442], [-9.39, 5.853, 10.988], [-16.026, 3.128, 11.489], [-8.872, 2.849, 11.247], [-2.498, 2.756, 11.225], [-13.192, -0.422, 10.839], [-3.448, -0.495, 11.239], [-13.034, 3.038, 11.652], [-4.953, 2.83, 13.163], [-7.404, 6.038, 12.979], [-11.326, 6.063, 13.01], [-15.445, 6.195, 12.484], [-0.306, 2.817, 13.454], [-10.852, 2.836, 13.737], [-4.516, 6.224, 14.051], [-7.755, 2.363, 13.96], [-0.006, 6.091, 14.299], [-2.661, 3.396, 14.808], [-13.627, 4.802, 14.182], [-13.498, 1.078, 15.806], [-9.864, 1.038, 16.116], [-8.27, 4.231, 16.103], [-15.562, 4.362, 16.207], [-6.343, 1.125, 16.299], [-2.624, 1.075, 16.355], [-4.633, 4.267, 16.584], [-11.792, 4.258, 16.341], [-17.033, 1.253, 16.719], [-0.914, 4.327, 16.788], [-15.302, 6.346, 19.276], [-13.695, 3.152, 19.049], [-0.941, 6.455, 19.469], [-17.181, 3.304, 19.532], [-4.542, 6.388, 19.232], [-2.795, 3.201, 19.43], [-8.188, 6.279, 19.056], [-6.478, 3.149, 19.168], [-11.824, 6.39, 19.011], [-10.016, 3.154, 19.075], [-15.353, 4.444, 22.228], [-13.464, 1.242, 22.229], [-1.153, 4.378, 22.38], [-17.153, 1.205, 22.346], [-4.738, 4.184, 22.086], [-2.791, 1.087, 22.213], [-8.268, 4.13, 21.937], [-6.378, 0.991, 22.047], [-11.87, 4.314, 21.958], [-9.948, 0.939, 21.917]]}, "structure_relaxed_in_r2scan": {"lattice_angstrom": [[0.0, 6.324, 0.0], [-18.003, 0.0, 0.0], [1.993, -1.03, 41.375]], "species": ["Y", "Y", "Y", "Y", "Y", "Y", "Y", "Y", "Y", "Y", "Cd", "Cd", "Cd", "Y", "Te", "Cd", "Y", "Y", "Y", "Se", "Y", "Y", "Y", "Se", "Y", "Y", "Se", "Te", "Se", "Te", "Te", "Te", "Te", "Cd", "Cd", "Cd", "Cd", "Se", "Cd", "Se", "Cd", "Se", "Cd", "Se", "Cd", "Cd", "Te", "Cd", "Te", "Cd", "Te", "Cd", "Te", "Se", "Cd", "Se", "Cd", "Se", "Cd", "Se", "Cd", "Cd", "Te", "Cd", "Te", "Cd", "Te", "Cd", "Te", "Se", "Cd", "Se", "Cd", "Se", "Cd", "Se", "Cd", "Cd", "Te", "Cd", "Te", "Cd", "Te", "Cd", "Te", "Se", "Cd", "Se", "Cd", "Se", "Cd", "Se", "Cd", "Cd", "Cd", "Cd", "Cd", "Te", "Y", "Y", "Te", "Cd", "Cd", "Se", "Te", "Y", "Te", "Se", "Y", "Y", "Y", "Y", "Y", "Y", "Y", "Cd", "Te", "Se", "Cd", "Se", "Se", "Y", "Y", "Y", "Y", "Y", "Y", "Y", "Y", "Y", "Y", "Y", "Y", "Y", "Y", "Y", "Y", "Y", "Y", "Y", "Y", "Y", "Y", "Y", "Y", "Y", "Y", "Y", "Y", "Y", "Y"], "cartesian_positions_angstrom": [[-5.243, 3.975, -16.495], [-12.224, 3.808, -16.854], [-1.239, 4.762, -16.444], [-8.678, 3.94, -16.528], [-10.075, 0.664, -16.528], [-17.194, 1.473, -16.196], [-6.424, 0.762, -16.293], [-13.481, 0.66, -16.287], [-15.775, 4.563, -16.146], [-2.898, 1.663, -15.715], [-13.816, 3.114, -14.316], [-0.495, 3.286, -14.003], [-8.266, 1.983, -14.167], [-3.68, 5.05, -14.003], [-15.448, 0.338, -13.672], [-11.254, 1.743, -13.902], [-7.27, 5.093, -13.478], [-0.416, 0.128, -13.13], [-11.407, 4.856, -13.344], [-2.993, 1.104, -12.726], [-15.961, 3.73, -12.218], [-5.584, 2.011, -12.722], [-13.241, 1.483, -11.597], [-4.849, 4.472, -11.42], [-2.145, 3.359, -11.326], [-9.335, 1.711, -11.416], [-13.394, 4.712, -11.175], [-9.227, 4.813, -11.136], [-17.983, 4.948, -10.732], [-15.628, 1.828, -9.376], [-6.793, 1.626, -9.408], [-11.316, 1.616, -9.03], [-2.343, 1.54, -8.9], [-4.633, 6.07, -9.108], [-13.551, 6.052, -8.848], [-8.99, -0.114, -8.642], [-17.858, 0.214, -8.626], [-13.537, 4.677, -6.652], [-15.761, 3.171, -6.848], [-8.936, 4.603, -6.627], [-11.264, 3.282, -6.748], [-4.562, 4.742, -6.779], [-6.665, 3.081, -6.913], [0.035, 4.72, -6.687], [-2.287, 3.33, -6.722], [-13.502, 6.213, -4.5], [-15.753, 1.58, -4.5], [-9.002, 6.213, -4.5], [-11.252, 1.58, -4.5], [-4.501, 6.213, -4.5], [-6.751, 1.58, -4.5], [0.0, 6.213, -4.5], [-2.25, 1.58, -4.5], [-13.502, 4.744, -2.25], [-15.753, 3.273, -2.25], [-9.002, 4.744, -2.25], [-11.252, 3.273, -2.25], [-4.501, 4.744, -2.25], [-6.751, 3.273, -2.25], [0.0, 4.744, -2.25], [-2.25, 3.273, -2.25], [-13.502, 6.213, 0.0], [-15.753, 1.58, 0.0], [-9.002, 6.213, 0.0], [-11.252, 1.58, 0.0], [-4.501, 6.213, 0.0], [-6.751, 1.58, 0.0], [0.0, 6.213, 0.0], [-2.25, 1.58, 0.0], [-13.502, 4.744, 2.25], [-15.753, 3.273, 2.25], [-9.002, 4.744, 2.25], [-11.252, 3.273, 2.25], [-4.501, 4.744, 2.25], [-6.751, 3.273, 2.25], [0.0, 4.744, 2.25], [-2.25, 3.273, 2.25], [-13.502, 6.213, 4.5], [-15.753, 1.58, 4.5], [-9.002, 6.213, 4.5], [-11.252, 1.58, 4.5], [-4.501, 6.213, 4.5], [-6.751, 1.58, 4.5], [0.0, 6.213, 4.5], [-2.25, 1.58, 4.5], [-13.297, 5.114, 6.906], [-16.389, 2.478, 7.156], [-9.022, 5.089, 6.958], [-11.338, 3.48, 6.434], [-4.556, 4.526, 6.578], [-6.858, 3.199, 6.974], [-0.063, 4.777, 6.777], [-2.268, 2.92, 7.041], [-16.499, 0.666, 9.285], [-7.935, 0.979, 8.407], [-4.423, 6.555, 8.302], [-1.651, 0.795, 8.807], [-11.212, 2.501, 9.218], [-11.318, 5.674, 8.85], [-0.255, 3.997, 9.4], [-6.074, 4.315, 10.653], [-6.012, 1.32, 10.474], [-0.355, -0.02, 11.422], [-9.43, 5.765, 10.994], [-16.047, 3.096, 11.442], [-8.916, 2.842, 11.266], [-2.43, 2.82, 11.244], [-13.21, -0.451, 10.82], [-3.456, -0.411, 11.233], [-13.082, 2.978, 11.714], [-4.905, 2.855, 13.16], [-7.352, 6.076, 12.911], [-11.377, 6.032, 13.018], [-15.424, 6.21, 12.485], [-0.262, 2.798, 13.509], [-10.87, 2.777, 13.766], [-4.502, 6.26, 14.059], [-7.751, 2.368, 13.936], [-0.068, 6.064, 14.278], [-2.639, 3.464, 14.794], [-13.647, 4.768, 14.206], [-13.467, 1.119, 15.717], [-9.873, 1.015, 16.131], [-8.303, 4.234, 16.028], [-15.601, 4.335, 16.183], [-6.368, 1.111, 16.276], [-2.665, 1.121, 16.364], [-4.7, 4.294, 16.558], [-11.818, 4.248, 16.389], [-17.065, 1.218, 16.704], [-0.939, 4.336, 16.831], [-15.297, 6.294, 19.269], [-13.736, 3.1, 19.041], [-0.929, 6.462, 19.47], [-17.194, 3.302, 19.587], [-4.518, 6.37, 19.226], [-2.815, 3.197, 19.477], [-8.165, 6.228, 19.087], [-6.47, 3.098, 19.193], [-11.835, 6.391, 19.018], [-10.015, 3.131, 19.138], [-15.348, 4.444, 22.195], [-13.453, 1.254, 22.239], [-1.17, 4.41, 22.37], [-17.147, 1.207, 22.307], [-4.774, 4.192, 22.053], [-2.787, 1.078, 22.2], [-8.275, 4.102, 21.938], [-6.379, 0.996, 22.01], [-11.907, 4.322, 21.867], [-9.945, 0.866, 21.876]]}}], "notes_on_the_results": {"notes": ["in cell 1 the two interfaces together are rich in the semiconductor's anions, as the search could choose among a face's endings and add atoms; a real contact with fewer to draw on could have another barrier", "at electron barriers under 0.14 eV the Fermi level is inside r²SCAN's own conduction band, whose electrons may hold the barrier up", "in all of its cells the two crystals have mixed, so the interface isn't abrupt: the barrier there is that of the mixed layer found, and not of the contact's own crystal and face, and the interface energy includes the heat of that reaction, as far as this thin cell and short search let it go", "the search could add or remove atoms at the chemical potentials given, as if from a reservoir, and the interface energy includes what that gained; had the two crystals been their only source, with pure elements left over or the alloy's proportions shifted, the same cells would give −2.08 J/m², or less if those elements reacted in turn", "in cell 1 the thin contact has sheared, changed its structure or lost its order, as most atoms in its middle have left its crystal's sites, and the interface energy includes what that gained"]}, "run_times": ["structure search with the learned potential PET-MAD, 3 runs (101 to 151 atoms): 816 to 1,019 s each on 16 vCPUs (AMD EPYC).", "r²SCAN relaxation in our DFT code, 2 runs (146 to 151 atoms): 198 to 1,426 s each on 60 vCPUs (Intel Xeon).", "r²SCAN single point in our DFT code (146 atoms): 1,774 s on 60 vCPUs (Intel Xeon).", "r²SCAN relaxation in our DFT code (101 atoms): 319 s on 16 vCPUs (Intel Xeon).", "r²SCAN single point in our DFT code (101 atoms): 142 s on 16 vCPUs (AMD EPYC).", "r²SCAN single point in our DFT code (151 atoms): 163 s on 60 vCPUs (Intel Xeon)."]}